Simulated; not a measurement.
{"material": "an amorphous solid of 66.7% C, 33.3% H by atoms, at 1.8 g/cm³", "nominal_atomic_percent": {"C": 66.7, "H": 33.3}, "how_its_cells_were_made": "Learned potentials (NEPs) cooled 6 melts of about 132 atoms (starting temperature 4000 K) at 35 to 140 K/ps, at the stated density. Of several coolings of each, the amorphous one of lowest energy was annealed by the learned potential PET-MAD. The amorphous ones were 6 from NEP89. VASP, in r²SCAN+rVV10 without spin, then relaxed each glass's atoms at 0 K. Springs hindered gas molecules from forming while it was hot. The density is an input. So fast a quench leaves far more dangling bonds than a real film has, and the composition may really crystallise or unmix.", "cell": "Number 2 of 6. One cell's values scatter about the glass's.", "atoms_in_the_cell": {"C": 88, "H": 44}, "structure": {"method": "A learned potential's quench, last relaxed in r²SCAN+rVV10 by our DFT code.", "cubic_cell_side_angstrom": 10.053, "positions_angstrom": {"C": [[1.74, 3.64, 8.27], [1.14, 2.59, 2.63], [7.55, 2.52, 8.84], [8.51, 6.16, 4.0], [3.75, 2.71, 4.26], [8.01, 6.06, 1.22], [2.62, 7.14, 7.09], [3.84, 7.69, 6.63], [0.67, 4.48, 7.84], [2.84, 0.1, 8.3], [5.31, 9.24, 5.77], [9.32, 0.9, 3.49], [4.3, 9.05, 6.67], [0.59, 0.75, 3.95], [7.41, 2.59, 3.34], [5.78, 3.93, 4.65], [4.17, 5.82, 5.12], [9.63, 9.68, 9.7], [6.25, 9.11, 8.86], [3.51, 2.31, 7.78], [0.75, 9.65, 0.52], [9.07, 2.84, 8.69], [4.94, 2.8, 4.98], [4.83, 0.47, 0.09], [3.77, 0.11, 7.31], [7.47, 8.97, 8.04], [8.83, 4.3, 6.47], [0.4, 1.85, 6.62], [5.72, 0.46, 5.37], [8.96, 8.56, 3.6], [9.23, 8.18, 9.66], [9.79, 5.26, 5.91], [3.96, 4.04, 0.81], [7.32, 3.81, 4.34], [3.67, 6.54, 1.81], [7.03, 7.01, 9.27], [5.13, 1.62, 5.86], [6.55, 3.33, 9.28], [7.46, 5.09, 2.19], [1.38, 2.27, 8.9], [9.62, 6.08, 4.84], [1.97, 9.04, 0.27], [4.91, 7.5, 0.38], [5.96, 7.86, 9.5], [1.69, 2.44, 1.38], [4.01, 8.03, 1.52], [6.4, 4.54, 0.1], [0.08, 1.75, 8.1], [1.57, 1.71, 3.71], [9.62, 3.04, 0.04], [9.56, 0.31, 8.26], [0.85, 2.62, 0.21], [2.75, 8.77, 1.37], [2.74, 1.51, 8.79], [6.46, 2.91, 2.14], [4.25, 2.61, 0.91], [4.57, 7.05, 5.65], [5.65, 7.94, 5.14], [2.81, 1.69, 4.35], [0.68, 8.39, 7.08], [0.86, 5.38, 6.75], [4.24, 1.45, 6.96], [4.9, 4.95, 0.03], [8.18, 7.44, 3.51], [3.69, 1.5, 0.02], [9.39, 3.98, 7.78], [5.46, 2.13, 1.61], [8.16, 7.74, 8.61], [7.78, 5.02, 3.55], [7.15, 1.15, 8.62], [4.58, 6.24, 0.66], [6.7, 4.16, 1.54], [9.85, 3.1, 2.78], [5.28, 5.17, 4.5], [3.0, 1.76, 1.3], [8.07, 0.27, 8.14], [2.11, 6.04, 6.37], [2.86, 5.41, 5.38], [8.87, 2.24, 3.15], [1.77, 7.99, 7.87], [5.96, 0.36, 9.12], [7.88, 3.61, 5.75], [7.4, 5.7, 9.89], [3.02, 3.62, 7.75], [9.91, 9.45, 7.13], [2.49, 8.84, 8.92], [8.49, 9.84, 3.38], [5.47, 0.66, 1.49]], "H": [[3.55, 3.49, 3.54], [4.39, 9.55, 0.03], [2.61, 6.28, 1.7], [2.31, 9.05, 2.33], [9.3, 9.58, 6.25], [2.45, 4.53, 4.91], [4.63, 5.01, 9.02], [6.66, 7.58, 5.39], [0.59, 7.83, 6.16], [9.11, 6.01, 1.21], [8.65, 7.12, 7.85], [10.0, 8.45, 3.88], [1.17, 1.1, 6.43], [5.61, 8.0, 4.05], [2.97, 0.85, 5.02], [4.01, 6.21, 2.79], [3.42, 8.29, 9.04], [3.51, 4.42, 7.24], [9.59, 1.61, 6.01], [8.19, 5.29, 9.26], [9.65, 4.11, 2.45], [6.47, 0.23, 1.51], [7.47, 9.96, 3.06], [6.95, 1.76, 3.86], [2.95, 4.21, 0.45], [8.9, 7.99, 0.61], [8.96, 3.47, 0.77], [7.37, 2.81, 6.28], [7.75, 7.08, 1.45], [3.16, 1.08, 2.13], [8.86, 0.15, 0.22], [0.54, 9.9, 1.56], [0.86, 9.96, 4.57], [4.58, 8.45, 2.35], [3.98, 4.38, 1.84], [0.35, 6.81, 4.67], [6.38, 0.5, 4.52], [7.21, 8.78, 7.0], [0.07, 7.56, 9.51], [4.88, 0.18, 2.27], [7.18, 7.57, 3.13], [6.0, 5.89, 4.13], [0.8, 2.8, 6.28], [5.6, 2.83, 9.15]]}}, "density": {"method": "It's an input.", "g_per_cm3": 1.8}, "pressure": {"method": "The static pressure at that density, in r²SCAN+rVV10 by our DFT code.", "known_error": "It was within 1.5 GPa of VASP's in 19 films. It depends on the quench, and isn't a prediction of a deposited film's stress.", "gpa": 4.6}, "thermal_conductivity": {"method": "Calculated by the harmonic theory of Allen and Feldman, in r²SCAN+rVV10 without spin, by our plane-wave PAW DFT code. That relaxed the cell's atoms again at its volume, to 0.003 eV/Å, and found its force constants by perturbation theory, at 500 eV and the k-point (¼, ¼, ¼). They were interpolated to 4×4×4 wavevectors. The long-ranged forces of the Born charges are left out in this cell, where the filled and empty levels at that k-point, which may be a defect's, lie within 0.5 eV, and the levels there are smeared by 0.05 eV. A mode's diffusivity sums its couplings to the others by the heat flux, and we gave that sum's delta function a Gaussian's standard deviation of 2.5 meV, which is four spacings of the lower half of the modes. The modes have Bose–Einstein statistics, and the structure is frozen at every temperature. Anharmonicity, the long free paths of sound waves, any electrons' heat and a film's interfaces are left out.", "known_error": "It failed its check, and can read far too low. For 17 films of silicon nitride, silicon and carbon at room temperature, it gave a median 0.7 of the measured value, and 0.4 to 1.0 for eight in ten. It told them apart no better than one constant does. Hydrogenated silicon came out at a third of the measured value, and a bulk diamond-like carbon at under a tenth. Three carbon films read 0.8 to 1.5 at room temperature, and 0.4 to 0.9 at 100 K.", "at_300_k_w_per_m_k": 1.01, "along_x_y_and_z_at_300_k_w_per_m_k": [1.08, 1.33, 0.629], "by_temperature_w_per_m_k": {"100 K": 0.349, "150 K": 0.559, "200 K": 0.74, "250 K": 0.891, "300 K": 1.01, "400 K": 1.19, "500 K": 1.31, "600 K": 1.4}}, "run_times": ["r²SCAN+rVV10 relaxation, perturbation theory and Allen–Feldman sums in our DFT code (132 atoms): 598 s on 16 vCPUs (AMD EPYC)."]}